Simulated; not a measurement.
{"formula": "YSi2", "space_group": "I4_1/amd", "property": "vacancy", "of": {"defect": "Y vacancy", "charge": 0}, "method": {"name": "r²SCAN supercell, relaxed in a fixed cell", "program": "dft", "known_error": "In 25 pure metals the vacancy's energy was 0.3 eV from the measured one on average and up to 1.1 eV off; no alloy or metallic compound was checked, and of magnetic compounds only two oxides, whose O vacancies were 0.3 and 0.9 eV too high."}, "notes": ["It is in a supercell of 54 atoms that repeats every 11.1 Å.", "Its cell was run without spin, so no moment was looked for.", "In the compound the chemical potential of Y is at most its element's, and wherever it is lower, the vacancy costs less by as much."], "caution": "The crystal's structure or ground state is in some doubt; see the notes after the results.", "structure": {"origin_choice": 2, "cell": {"a": 4.01, "c": 14.324}, "sites": [["Y", "4a", 0, 0.75, 0.125], ["Si", "8e", 0, 0.25, 0.2922]], "relaxed_in": "r²SCAN", "starting_structure": "a calculated one from the Materials Project"}, "values": {"formation_energy_with_its_atom_put_in_its_element_eV": 3.15, "the_same_with_no_atom_moved_eV": 3.27, "element_as": "hcp Y (space group P6_3/mmc, ferromagnetic in r²SCAN, unlike the real metal; the moments lower it by about 40 meV per atom)", "change_of_net_moment_muB": null}, "ground_state": {"method": "r²SCAN", "program": "dft", "energy_above_hull_meV_per_atom": 78, "magnetic_order": "none"}, "notes_on_the_results": {"notes": ["Relaxing moves the nearest atoms: 12 Si by 0.05 Å inwards on average.", "The final run's finer k-points lowered the vacancy's energy by 0.09 eV, which is included. A learned potential (PET-OMat) gave DFT its first guess. It also pushed the atoms around this vacancy to look for other minima, and found two low ones. None of those led DFT to a clearly lower form. Also relaxed: the same site from a pushed guess, 0.38 eV higher (its largest move is Si's 2.32 Å and its shortest new contact is Si–Si at 2.48 Å); the same site from another pushed guess, 0.40 eV higher (its largest move is Si's 2.26 Å and its shortest new contact is Si–Si at 2.48 Å). That comparison is only on the relaxation's coarser k-points.", "The remaining notes are on the crystal's structure and ground state.", "Learned potentials relaxed some other structures of this formula and put them higher, and DFT didn't calculate them, so one may still be lower."]}, "run_times": {"this_property": ["The learned potential PET-OMat, relaxations of a supercell with a vacancy (53 atoms, 1 defect position): 37 s on 16 vCPUs (AMD EPYC).", "r²SCAN relaxation in a fixed cell (53 atoms, 16 k-points, 4 steps): 27 s on 4 vCPUs (AMD EPYC 9R45).", "r²SCAN relaxation in a fixed cell, 3 runs (16 k-points): from 16 s (54 atoms, 4 steps) to 45 s (53 atoms, 5 steps) on 16 vCPUs, summing to 81 s.", "r²SCAN single point, 3 runs: from 5 s (6 atoms, 144 k-points) to 42 s (53 atoms, 16 k-points) on 4 vCPUs (Intel Xeon), summing to 53 s.", "r²SCAN single point (53 atoms, 128 k-points): 58 s on 16 vCPUs (Intel Xeon).", "Together these used 52 vCPU-minutes.", "Its runs, timed or not, include those on the perfect crystal, but not any shared ones behind its element's energy."]}}